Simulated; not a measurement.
{"formula": "SnS0.9Se0.1", "space_group": "Pnma", "property": "random alloy", "of": {"alloy": "SnS1-xSex", "x": 0.1}, "method": {"name": "r²SCAN+rVV10 on a special quasirandom cell of 80 atoms, at 0 K and without the entropy of mixing; the gap is HSE06's without spin–orbit coupling, self-consistent on one k-point, plus what a dense mesh adds in the end members, and with degenerate band edges averaged", "program": "The DFT code, and icet 4.0 for the arrangement", "known_error": "In our tests on 150 semiconductors to which it gave 1 to 4 eV, HSE06 missed the measured gap by 0.3 eV on average, and was up to about 1 eV too narrow in ionic ones."}, "notes": ["A point with no name holds a band edge of an end member, and in the alloy may lie on a valley's slope.", "The gap with spin–orbit coupling is HSE06's, less the 0.02 eV that the coupling takes from the end members' gaps in r²SCAN+rVV10, in proportion.", "The cell holds only 4 Se atoms, so it is a rough stand-in for a random alloy, above all for the bowing.", "The distances are means over each shared site's 3 nearest atoms.", "Coordinates of k are in the reciprocal axes of the conventional cell."], "structure": {"cell": {"a": 11.217, "b": 3.972, "c": 4.464}, "sites": [["Sn", "4c", 0.1186, 0.25, 0.1275], [{"S": 0.9, "Se": 0.1}, "4c", 0.3503, 0.25, 0.0143]], "relaxed_in": "r²SCAN+rVV10", "starting_structure": "one between the relaxed SnS and SnSe, both begun in the structure of SnS, which is a measured one from the Crystallography Open Database"}, "values": {"band_gap_eV": 1.16, "band_gap_with_spin_orbit_eV": 1.14, "gap_type": "indirect", "valence_top_at": "near k = (0, 0, 0.46)", "conduction_bottom_at": "near k = (0, 0.32, 0)", "least_direct_gap_eV": 1.47, "gaps_to_the_conduction_edge_at_other_points_eV": {"Γ": 1.47, "near k = (0, 0.49, 0.12)": 1.5}, "bowing_at_this_x_eV": 0.0, "end_members_gaps_in_this_structure_eV": {"SnS": 1.18, "SnSe": 1.04}, "mixing_energy_meV_per_atom": 1.7, "interaction_parameter_eV_per_shared_site": 0.038, "formation_energy_eV_per_atom": -0.516, "density_g_per_cm3": 5.19, "volume_Å3_per_atom": 24.86, "volume_above_vegards_law_percent": 0.2, "mean_nearest_neighbour_distances_Å": {"Sn–S": 2.64, "Sn–Se": 2.75}}, "measured": ["Measured on SnS0.9Se0.1 (alloy, orthorhombic, Pnma): smallest direct gap 1.26 eV (film, UV-Vis transmission)."], "ground_state": {"method": "r²SCAN+rVV10", "program": "dft", "energy_above_hull_meV_per_atom": 2}, "notes_on_the_results": {"notes": ["The structure is the supercell's average, in SnS's symmetry, and the atoms lie up to 0.10 Å from its sites. A learned potential took the relaxation's first steps, and DFT finished it.", "The formation energy is relative to grey Sn, orthorhombic S₈ and trigonal Se."]}, "run_times": {"this_property": ["r²SCAN+rVV10 single point, 3 runs (8 atoms): from 5 s (32 k-points) to 8 s (80 k-points) on 4 vCPUs, summing to 19 s.", "r²SCAN+rVV10 relaxation, 2 runs (8 atoms, 9 steps): 12 s (50 k-points) and 20 s (210 k-points) on 4 vCPUs.", "r²SCAN+rVV10 single point with band energies, 4 runs (8 atoms, 50 k-points): from 5 s (bands at 25 k-points) to 9 s (bands at 91 k-points) on 4 vCPUs (AMD EPYC), summing to 25 s.", "r²SCAN+rVV10+SOC single point with band energies (8 atoms, 32 k-points, bands at 15 k-points): 31 s on 4 vCPUs (AMD EPYC 7R43).", "The learned potential PET-MAD, first guess at the structure, which DFT may not use (8 atoms): 11 s on 4 vCPUs (AMD EPYC).", "r²SCAN+rVV10 single point, 2 runs (8 atoms): 7 s (80 k-points) and 8 s (40 k-points, spin-polarised) on 4 vCPUs (AMD EPYC).", "r²SCAN+rVV10 relaxation (8 atoms, 40 k-points, 11 steps): 15 s on 4 vCPUs (AMD EPYC).", "r²SCAN+rVV10 relaxation, 2 runs: 11 s (8 atoms, 192 k-points, 9 steps) and 1.8 min (80 atoms, 2×2×2 k-mesh, 7 steps) on 16 vCPUs.", "r²SCAN+rVV10 single point with band energies, 2 runs: 6 s (8 atoms, 48 k-points, bands at 84 k-points) and 44 s (80 atoms, 1 k-point, bands at 7 k-points) on 16 vCPUs (Intel Xeon).", "r²SCAN+rVV10 single point with band energies, 5 runs (8 atoms): from 3 s (10 k-points, bands at 8 k-points) to 6 s (48 k-points, bands at 37 k-points) on 4 vCPUs (AMD EPYC), summing to 23 s.", "The learned potential PET-MAD, relaxations of the shaken end members, with the choice of their supercell (80 atoms): 36 s on 4 vCPUs (AMD EPYC).", "HSE06 single point with band energies, 4 runs (8 atoms, bands at 8 k-points): from 13 s to 21 s (both of those: 72 k-points) on 16 vCPUs, summing to 61 s.", "icet and the learned potential PET-MAD, search for a special quasirandom structure, and its relaxation to start DFT from (80 atoms): 38 s on 4 vCPUs (AMD EPYC).", "r²SCAN+rVV10+SOC single point with band energies, 2 runs (8 atoms, 10 k-points, bands at 8 k-points): 6 to 9 s each on 4 vCPUs (AMD EPYC).", "HSE06 single point with unfolded bands (80 atoms, 1 k-point, bands at 6 k-points): 25 min on 16 vCPUs (AMD EPYC).", "Together these used 7.9 vCPU-hours.", "Of these, the runs added for a random alloy's supercell (methods run: r²SCAN+rVV10, a learned potential, HSE06, r²SCAN+rVV10+SOC) used 7.9 vCPU-hours.", "A calculation may also rest on runs that weren't added for it.", "Its runs, timed or not, include those on its pure end members."]}}